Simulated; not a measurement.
{"formula": "Na2Mg(CO3)2", "space_group": "R-3", "property": "Seebeck coefficient against doping and temperature", "of": {"carriers": "holes"}, "method": {"name": "Boltzmann equation at a constant relaxation time, on HSE06's bands with spin–orbit coupling, as our own script fitted them to its levels and r²SCAN's", "program": "The DFT code and BoltzTraP2 26.3.1", "known_error": "In our only tests with gaps over 1 eV in r²SCAN, on three oxides and TiCoSb, whose gaps reach 2.2 eV, it fell short of all 14 measured coefficients, typically by a third."}, "notes": ["BoltzTraP2 interpolated the bands from 112 k-points that symmetry leaves distinct, and misses further points near the edges by about 1 meV.", "Each mass is that of one parabolic band with as many holes and the same conductivity or Seebeck coefficient.", "The values without an axis are for grains of all orientations side by side.", "While one sign of carrier conducts, the coefficient depends on how the relaxation time changes with energy, and not on its length. The second set of values has scattering in proportion to the density of states, which in doped crystals missed measurements by more, nearly always falling short, and sometimes had the wrong sign.", "Doping only moves the Fermi level in the static crystal's bands, which is crude at 10²¹ per cm³. Phonon drag and polarons are left out, and whether the crystal can be so doped or so heated isn't calculated.", "The remaining notes are on the crystal's structure and ground state.", "The gap in r²SCAN is typically 20 to 30% too narrow, by our tests."], "caution": "Some of these results are doubtful; see the notes after them.", "values": {"net_doping_per_cm3": [1e+18, 1e+19, 1e+20, 1e+21], "seebeck_coefficient_microvolt_per_K": {"300 K": [820, 621, 423, 223], "600 K": [863, 664, 466, 266], "900 K": [882, 684, 486, 286]}, "seebeck_coefficient_with_scattering_by_density_of_states_microvolt_per_K": {"300 K": [779, 580, 382, 187], "600 K": [852, 654, 456, 258], "900 K": [880, 682, 484, 285]}, "seebeck_coefficient_by_axis_microvolt_per_K": {"a": {"300 K": [822, 623, 425, 225], "600 K": [863, 664, 466, 266], "900 K": [882, 684, 485, 285]}, "c": {"300 K": [804, 606, 408, 209], "600 K": [862, 663, 465, 266], "900 K": [884, 686, 488, 289]}}, "conductivity_over_relaxation_time_1e18_per_ohm_m_s": {"300 K": [0.0012, 0.012, 0.12, 1.1], "600 K": [0.00061, 0.0061, 0.06, 0.57], "900 K": [0.00041, 0.0041, 0.041, 0.39]}, "conductivity_over_relaxation_time_by_axis_1e18_per_ohm_m_s": {"a": {"300 K": [0.0016, 0.016, 0.16, 1.5], "600 K": [0.00081, 0.0081, 0.081, 0.77], "900 K": [0.00055, 0.0055, 0.055, 0.53]}, "c": {"300 K": [0.00041, 0.0041, 0.041, 0.36], "600 K": [0.00019, 0.0019, 0.019, 0.18], "900 K": [0.00013, 0.0013, 0.013, 0.13]}}, "fermi_level_below_the_valence_band_top_eV": {"300 K": [-0.21, -0.15, -0.09, -0.03], "600 K": [-0.46, -0.34, -0.22, -0.1], "900 K": [-0.72, -0.54, -0.36, -0.18]}, "conductivity_mass_in_electron_masses": {"300 K": [23, 23, 23, 25], "600 K": [47, 47, 47, 49], "900 K": [69, 69, 69, 72]}, "seebeck_mass_in_electron_masses": {"300 K": [13, 13, 12, 12], "600 K": [8.7, 8.7, 8.7, 8.4], "900 K": [6.8, 6.8, 6.8, 6.5]}, "highest_power_factor_over_relaxation_time_1e10_W_per_m_K2_s": {"300 K": 5.5, "600 K": 4.1, "900 K": 3.2}, "doping_at_that_power_factor_per_cm3": {"300 K": 1e+21, "600 K": 1e+21, "900 K": 1e+21}, "seebeck_coefficient_at_that_power_factor_microvolt_per_K": {"300 K": 223, "600 K": 266, "900 K": 286}, "gap_of_these_bands_eV": 6.58}, "structure": {"cell": {"a": 4.929, "c": 16.25}, "sites": [["Na", "6c", 0, 0, 0.1979], ["Mg", "3a", 0, 0, 0], ["C", "6c", 0, 0, 0.4097], ["O", "18f", 0.0432, 0.451, 0.2556]], "relaxed_in": "r²SCAN", "starting_structure": "a measured one from the Crystallography Open Database"}, "ground_state": {"method": "r²SCAN", "program": "dft", "energy_above_hull_meV_per_atom": 0, "magnetic_order": "none"}, "notes_on_the_results": {"notes": ["The holes are so heavy that they may hop rather than move in bands, which the calculation assumes.", "The bands are r²SCAN's, corrected by a fit to HSE06's own levels at 46 k-points. Near the edges the fit misses a point that is left out of it by about 1 meV, on average.", "The bands have a gap of 6.58 eV, against a gap of 5.29 eV in r²SCAN with spin–orbit coupling.", "Within 0.3 eV of their top, the valence bands have maxima at the zone-boundary point k = (0.5, 0, 0.5) (3 valleys) and at the zone-boundary point k = (0, 0.5, 1) (3 valleys, 0.11 eV lower). Here k is in the reciprocal axes of the conventional cell. Valleys with a barrier of under 15 meV between them count as one.", "The highest power factor is sought among the dopings of 10¹⁷ to 10²¹ per cm³ that give the coefficient the carriers' own sign, and leave the Fermi level within 0.5 eV of the gap. At 300, 600 and 900 K it is still rising at one of those limits."]}, "run_times": {"this_property": ["r²SCAN+SOC single point with band energies, 3 runs (11 atoms, 98 k-points): from 5 s (bands at 14 k-points) to 11 s (bands at 74 k-points) on 16 vCPUs (AMD EPYC), summing to 25 s.", "Gaussian-process model of a hybrid's correction to the bands, 3 runs: 1 to 2 s each on 4 vCPUs, summing to 4 s.", "HSE06+SOC single point with band energies, 2 runs (11 atoms, 4×4×4 k-mesh, light settings): 52 s (bands at 14 k-points) and 74 s (bands at 18 k-points) on 16 vCPUs (AMD EPYC).", "BoltzTraP2, band interpolation and Boltzmann transport (11 atoms, 8 bands, 112 irreducible k-points): 6 s on 4 vCPUs (AMD EPYC).", "BoltzTraP2, band interpolation and search for valleys (11 atoms, 8 bands, 112 irreducible k-points): 2 s on 4 vCPUs (Intel Xeon).", "Together these used 41 vCPU-minutes."]}}